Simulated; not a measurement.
{"formula": "Y4MnOSe6", "space_group": "P6_3mc", "property": "lattice thermal conductivity", "of": {"temperature_K": 300}, "method": {"name": "the phonons' Boltzmann equation with three-phonon, four-phonon and isotope scattering but none by spins, and wave-like tunnelling between branches, on forces from r²SCAN", "program": "The DFT code, phono3py 4.13 and FourPhonon 1.3, with our own scripts for the force constants", "known_error": "In our test of r²SCAN near 300 K on 7 crystals with such strongly damped phonons, it was typically a factor of 1.4 from the measured value, and mostly too low. None of those was a metal or a magnet, or held hydrogen."}, "notes": ["The crystal is taken as perfectly ordered, and any mixing of its elements on one kind of site, as in a solid solution, would usually lower the conductivity, and greatly if their masses differ widely.", "The conductivity is a mean over directions, for the perfect lattice as it is at 0 K, whether or not that survives to this temperature.", "The force constants were fitted to the forces in 30 randomly displaced supercells, with Born charges found by perturbation theory with PBEsol+U, on the crystal as relaxed in that, with a U of 3.9 eV on Mn.", "The strongest bonds set the cubic forces' share, which says little of a loosely held atom.", "The carriers' medians are weighted by the heat that each mode carries, and that of the free path needn't be the product of the other two. These medians follow whichever modes still carry the heat, so more scattering can raise them.", "Branches are counted from the lowest at each wavevector.", "The phonons' mesh has 225 wavevectors, and a listed mode's share of the heat is that of all its equivalent wavevectors together. The modes nearest Γ also stand for the longer waves that the mesh misses, so their shares, and those of the lowest frequencies, depend on the mesh. The four-phonon rates are sampled at random, so the lifetime and share of a mode that is scattered mostly that way can be far off.", "Tunnelling between branches is in the conductivity, and is left out of the shares of the heat and of the medians.", "An element's sites are numbered in the order in which the structure lists them.", "The heat capacity and the diffusivity too are the vibrations' alone.", "Wavevectors q are in the reciprocal axes of the conventional cell.", "The remaining notes are on the crystal's structure and ground state.", "r²SCAN can choose the wrong magnetic order, or give one to a crystal that really has none."], "caution": "Some of these results are doubtful; see the notes after them.", "structure": {"cell": {"a": 9.405, "c": 6.833}, "sites": [["Y", "2b", "1/3", "2/3", 0], ["Y", "6c", 0.2026, 0.7974, 0.4498], ["Mn", "2a", 0, 0, 0.2888], ["O", "2b", "1/3", "2/3", 0.3309], ["Se", "6c", 0.1291, 0.8709, 0.0579], ["Se", "6c", 0.4664, 0.5336, 0.7351]], "relaxed_in": "r²SCAN", "starting_structure": "a guess, made by putting other elements into another crystal's structure, and relaxing or resizing it with learned potentials"}, "values": {"conductivity_W_per_m_K": 0.66, "conductivity_by_axis_W_per_m_K": {"a": 0.53, "b": 0.53, "c": 0.93}, "isotopically_pure_conductivity_W_per_m_K": 0.66, "conductivity_in_100_nm_grains_W_per_m_K": 0.59, "conductivity_by_axis_within_one_100_nm_grain_W_per_m_K": {"a": 0.52, "b": 0.52, "c": 0.73}, "frequency_below_which_heat_is_carried_in_100_nm_grains_cm-1": {"50%": 70, "90%": 173}, "percent_of_heat_by_the_lowest_three_branches_in_100_nm_grains": 17, "lattice_thermal_diffusivity_mm2_per_s": 0.37, "isochoric_heat_capacity_MJ_per_m3_K": 1.79, "heat_carriers": {"median_free_path_nm": 4.5, "median_speed_km_per_s": 2.1, "median_lifetime_ps": 1.6, "percent_of_heat_capacity_that_carries_half_the_heat": 0.42}, "frequency_below_which_heat_is_carried_cm-1": {"50%": 43, "90%": 161}, "percent_of_heat_by_frequency_cm-1": {"0 to 20": 7, "20 to 40": 38, "40 to 60": 10, "60 to 80": 10, "80 to 100": 7, "100 to 120": 6, "120 to 140": 7, "140 to 160": 4, "160 to 180": 4, "180 to 200": 3, "over 200": 3}, "percent_of_heat_by_branch": {"1": 3, "2": 10, "3": 2, "4": 2, "5": 39, "6": 1, "7 to 72": 43}, "modes_that_carry_the_most_heat": [{"branch": 5, "at": "q = (0, 0, 1/9)", "equivalent_wavevectors": 2, "frequency_cm-1": 27, "speed_km_per_s": 5.0, "lifetime_ps": 38, "percent_of_heat": 26.0}, {"branch": 2, "at": "q = (1/5, 0, 0)", "equivalent_wavevectors": 6, "frequency_cm-1": 19, "speed_km_per_s": 2.2, "lifetime_ps": 7.3, "percent_of_heat": 4.8}, {"branch": 5, "at": "q = (1/5, 0, 1/9)", "equivalent_wavevectors": 12, "frequency_cm-1": 43, "speed_km_per_s": 3.7, "lifetime_ps": 1.6, "percent_of_heat": 4.5}, {"branch": 5, "at": "q = (0, 0, 2/9)", "equivalent_wavevectors": 2, "frequency_cm-1": 54, "speed_km_per_s": 4.7, "lifetime_ps": 7.2, "percent_of_heat": 3.9}, {"branch": 5, "at": "q = (1/5, 0, 0)", "equivalent_wavevectors": 6, "frequency_cm-1": 36, "speed_km_per_s": 3.8, "lifetime_ps": 1.4, "percent_of_heat": 2.8}, {"branch": 2, "at": "q = (1/5, 0, 1/9)", "equivalent_wavevectors": 12, "frequency_cm-1": 25, "speed_km_per_s": 2.1, "lifetime_ps": 2.3, "percent_of_heat": 2.2}, {"branch": 11, "at": "q = (1/5, 0, 1/3)", "equivalent_wavevectors": 12, "frequency_cm-1": 82, "speed_km_per_s": 2.8, "lifetime_ps": 1.9, "percent_of_heat": 2.1}, {"branch": 10, "at": "q = (0, 0, 1/3)", "equivalent_wavevectors": 2, "frequency_cm-1": 77, "speed_km_per_s": 4.0, "lifetime_ps": 3.8, "percent_of_heat": 1.4}], "heat_capacity_weighted_anharmonic_linewidth_percent_of_frequency": 6.6, "cubic_forces_at_classical_thermal_displacements_percent_of_harmonic": 17, "four_phonon_percent_of_heat_carrying_phonons_scattering": 19, "tunnelling_percent_of_conductivity": 50}, "ground_state": {"method": "r²SCAN", "program": "dft", "energy_above_hull_meV_per_atom": 62, "magnetic_order": "antiferromagnetic"}, "notes_on_the_results": {"notes": ["The forces are those of the antiferromagnetic state that was calculated, at 0 K. Its spins then have less symmetry than the crystal, so the fit averages the force constants over their domains, and misses the harmonic forces by 0.9%. Heat that the spins carry is left out, and so is their scattering of phonons. That scattering would lower the lattice's part, above all where the spins are disordered. In our test at 300 K, MnF₂, MnO and MnTe, and NiO and Fe₂O₃ with a U, came out at 0.7 to 1.4 times their measured conductivities, but Cr₂O₃ at 3.4 times.", "The conductivity would be 14% higher without four-phonon scattering, and unchanged in the relaxation-time approximation.", "Our own correction for the longest sound waves, which phono3py's mesh samples poorly, gives 5% of the conductivity.", "The grains' walls are taken to scatter every phonon. The conductivity in grains includes 0.33 W/(m K) of tunnelling, which was calculated again with the walls' scattering added to the modes' widths. The values by axis within one grain include tunnelling.", "Tunnelling isn't calculated again for the mean values without four-phonon scattering and with one isotope of each element, but is held at 0.33 W/(m K).", "By the fitted force constants, the lowest optical mode at Γ is 23 cm⁻¹, moving the atoms mostly perpendicular to c, with 64% of its kinetic energy on Y (59% on Y1) and 36% on Se (35% on Se2); and the lowest mode of the waves that double the cell, at M, is 19 cm⁻¹, moving the atoms mostly perpendicular to c, with 60% of its kinetic energy on Y (54% on Y1) and 39% on Se (36% on Se2). Under 40 cm⁻¹ the fit can be off by tens of cm⁻¹, and can hide a weak instability. A mode can be low because its atoms are heavy, so these shares needn't show which atom is held most loosely.", "At 300 K its phonons are strongly damped. Heat then also shifts their frequencies, which is left out, and can change the value by a third or more.", "A separate calculation of its harmonic spectrum, by frozen waves, found no imaginary mode at its own wavevectors.", "The remaining notes are on the crystal's structure and ground state.", "Without a U, the gap in r²SCAN of a compound with moments on an open d shell can be several times too narrow."]}, "run_times": {"this_property": ["Drawing of randomly displaced supercells: 4 s on 4 vCPUs (AMD EPYC).", "r²SCAN single point, 32 runs (spin-polarised): from 60 s (192 atoms, 1 k-point) to 3.8 min (240 atoms, 2 k-points) on 16 vCPUs (AMD EPYC), summing to 63 min.", "PBEsol+U single point, 2 runs (48 atoms, spin-polarised): 19 s (12 k-points) and 39 s (40 k-points) on 16 vCPUs (AMD EPYC).", "PBEsol+U relaxation (48 atoms, 12 k-points, spin-polarised, 6 steps): 34 s on 16 vCPUs (AMD EPYC).", "PBEsol+U single point with band energies, 3 runs (48 atoms, 40 k-points, spin-polarised): from 2.4 min (bands at 39 k-points) to 3.3 min (bands at 33 k-points) on 16 vCPUs (AMD EPYC), summing to 8.1 min.", "PBEsol+U DFPT permittivity and Born charges with their ground state (48 atoms, 16 k-points, further k-points of its own for the field's response, spin-polarised): 4.1 min on 16 vCPUs (AMD EPYC).", "phono3py and FourPhonon, phonon Boltzmann transport with three-phonon scattering and randomly sampled four-phonon processes, after a fit of force constants to given forces (24 atoms, 225 three-phonon q-points): 2.2 min on 16 vCPUs (Intel Xeon).", "Together these used 21 vCPU-hours."]}}